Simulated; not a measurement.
{"formula": "TiNbV", "space_group": "P4/nmm", "property": "Bader charges", "method": {"name": "r²SCAN, with Bader's analysis of the density", "program": "our DFT code", "known_error": "In our tests on over 100 crystals, our DFT code's and VASP's mean charges of an element differed by 0.01 e in the median, and by about 0.3 e at most, in perchlorates, where our DFT code's match a calculation with all the electrons."}, "notes": ["A Bader charge is not an oxidation state: in a salt it's usually smaller, and in an alloy it also counts how the atoms share the space.", "Our own script averages the atoms' charges, and gives any maximum of the density on a bond between two like atoms of a non-metal or metalloid to those atoms.", "Electrons between the atoms, as in an electride, count as an atom's unless the density has a maximum there.", "The remaining notes are on the crystal's structure and ground state.", "r²SCAN can give a metal moments that are too large, or that the real one lacks, and can choose the wrong order.", "r²SCAN's large moments on V made several metals' volumes over 5% too large in our tests."], "values": {"mean_charges_e": {"Ti": 0.8, "Nb": -0.51, "V": -0.29}, "mean_basin_volumes_Å3": {"Ti": 12.9, "Nb": 20.4, "V": 16.5}}, "structure": {"origin_choice": 2, "cell": {"a": 3.266, "c": 9.347}, "sites": [["Ti", "2c", 0.25, 0.25, 0.2373], ["Nb", "2c", 0.25, 0.25, 0.5826], ["V", "2c", 0.25, 0.25, 0.9327]], "relaxed_in": "r²SCAN", "starting_structure": "a calculated one from the Alexandria database"}, "ground_state": {"method": "r²SCAN", "program": "our DFT code", "energy_above_hull_meV_per_atom": 68, "magnetic_order": "antiferromagnetic"}, "run_times": {"this_property": ["Our DFT code, r²SCAN single point with Bader charges (6 atoms, 864 k-points, spin-polarised): 1.7 min on 4 vCPUs (Intel Xeon)."]}}